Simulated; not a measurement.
{"formula": "Na4Mn2O5", "space_group": "Fddd", "property": "electronic permittivity and Born charges", "method": {"name": "HSE06 perturbation theory, with the ions held, on the structure from r²SCAN+U (U = 1.7 eV on Mn), in its magnetic order", "program": "dft", "known_error": "In our tests of HSE06 on 15 magnetic insulators, beside four in which it gave no value or didn't finish, the electronic permittivity was typically 6% from the measured one, and no crystal's mean error was much over 10%, except in two compounds of Eu, whose values were 20 and 51% too high."}, "notes": ["The indices and the reflectance, at normal incidence, hold well below the gap and above the vibrations, and the polarisability is by Clausius and Mossotti's relation. A single permittivity is a mean over directions, and the single index and the reflectance follow from the mean electronic permittivity. The principal indices are listed lowest first, and the birefringence is their spread.", "Tensors have x along a and y in the plane of a and b, and a Born tensor is that of the atom at its site's listed position, with a row for each direction of the field. An element's sites are numbered in the structure's order.", "The structure's stability wasn't tested in HSE06.", "The remaining notes are on the crystal's structure and ground state.", "In our tests on oxides, the gap in r²SCAN with a U missed measured ones by 0.5 eV on average, and was about as often too wide as too narrow.", "r²SCAN+U can choose the wrong magnetic order, or give one to a crystal that really has none."], "values": {"electronic_permittivity": 3.53, "refractive_index": 1.88, "principal_refractive_indices": [1.731, 1.841, 2.048], "birefringence": 0.317, "reflectance_below_the_gap": 0.093, "electronic_polarisability_Å3_per_formula_unit": 14.3, "electronic_permittivity_tensor": [[4.2, 0, 0], [0, 3.39, 0], [0, 0, 3.0]], "born_charges_e": [{"site": "Na", "mean": 1.06, "tensor": [[0.95, 0, 0.06], [0, 1.06, 0.02], [0.05, 0.02, 1.18]]}, {"site": "Mn", "mean": 2.69, "tensor": [[4.43, 0, -0.03], [0, 1.74, 0], [0.01, 0, 1.91]]}, {"site": "O1", "mean": -1.93, "tensor": [[-1.39, 0, 0], [0, -3.18, 0], [0, 0, -1.23]]}, {"site": "O2", "mean": -1.92, "tensor": [[-2.83, 0.3, 0], [0.38, -1.12, 0], [0, 0, -1.82]]}, {"site": "O3", "mean": -1.93, "tensor": [[-2.8, 0.28, 0], [0.38, -1.15, 0], [0, 0, -1.83]]}]}, "structure": {"origin_choice": 2, "cell": {"a": 5.738, "b": 9.353, "c": 19.584}, "sites": [["Na", "32h", 0.1214, 0.3746, 0.4651], ["Mn", "16f", 0.125, 0.3462, 0.125], ["O", "8a", 0.125, 0.125, 0.125], ["O", "16g", 0.125, 0.125, 0.3096], ["O", "16g", 0.125, 0.125, 0.4414]], "relaxed_in": "r²SCAN+U (U = 1.7 eV on Mn)", "starting_structure": "a measured one from the Crystallography Open Database"}, "ground_state": {"method": "r²SCAN+U", "program": "dft", "energy_above_hull_meV_per_atom": 0, "magnetic_order": "antiferromagnetic"}, "run_times": {"this_property": ["HSE06 single point (22 atoms, 15 k-points, spin-polarised): 2.0 min on 16 vCPUs (Intel Xeon).", "HSE06 DFPT permittivity and Born charges with their ground state (22 atoms, 15 k-points, further k-points of its own for the field's response, spin-polarised): 4.0 min on 32 vCPUs (Intel Xeon).", "Together these used 2.7 vCPU-hours."]}}